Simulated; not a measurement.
{"formula": "NiRh2O4", "space_group": "I4_1/amd", "property": "band gap", "method": {"name": "HSE06, without phonons or spin–orbit coupling", "program": "dft", "known_error": "In our tests on 44 magnetic insulators of 3d metals, HSE06 missed the measured gap, mostly an edge of absorption, by 0.7 eV on average, and was usually too wide."}, "notes": ["HSE06's band edges were sought on its k-mesh, at points where the ground state's bands lie at or near their edges, and where its own levels pointed to a narrower gap. So a place that symmetry doesn't fix is usually taken from those bands, and is only rough.", "Coordinates of k are in the reciprocal axes of the conventional cell.", "The remaining notes are on the crystal's structure and ground state.", "r²SCAN+U can choose the wrong magnetic order, or give one to a crystal that really has none."], "caution": "The crystal's structure or ground state is in some doubt; see the notes after the results.", "values": {"band_gap_eV": 2.45, "gap_type": "indirect", "valence_top_at": "near k = (0.4, 0.4, 0)", "conduction_bottom_at": "zone-boundary point k = (0.5, 0.5, 0.5)", "least_direct_gap_eV": 2.49, "least_direct_gap_at": "near k = (0.5, 0.5, 0.14)", "sizes_of_the_largest_moments_within_atomic_spheres_μB": {"Ni": 1.66}}, "structure": {"origin_choice": 2, "cell": {"a": 5.868, "c": 8.87}, "sites": [["Ni", "4a", 0, 0.75, 0.125], ["Rh", "8d", 0, 0, 0.5], ["O", "16h", 0, 0.008, 0.2696]], "relaxed_in": "r²SCAN+U (U = 2.4 eV on Ni)", "starting_structure": "a calculated one from the Materials Project"}, "ground_state": {"method": "r²SCAN+U", "program": "dft", "energy_above_hull_meV_per_atom": 90, "band_gap_eV": 0.97, "magnetic_order": "antiferromagnetic"}, "notes_on_the_results": {"notes": ["The remaining notes are on the crystal's structure and ground state.", "Another structure of this formula, one from the Materials Project in space group Imma, lies 42 meV per atom below the crystal."]}, "run_times": {"this_property": ["HSE06 single point with band energies (14 atoms, 75 k-points, bands at 4 k-points, spin-polarised): 2.2 min on 16 vCPUs (AMD EPYC)."]}}